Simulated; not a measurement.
{"formula": "Ba6OSe3S2", "space_group": "C2/m", "property": "lattice thermal conductivity", "of": {"temperature_K": 300}, "method": {"name": "harmonic phonons by finite displacements in r²SCAN+rVV10", "program": "Our DFT code for the forces and phonopy 4.13 for the interpolation, with our own scripts for the force constants and sums", "known_error": "In our tests of r²SCAN, 11 of 136 crystals with a measured structure had an imaginary mode, and in 7 crystals whose lowest mode was at 20i to 73i cm⁻¹, VASP's lay within 9 cm⁻¹ of it."}, "notes": ["The remaining notes are on the crystal's structure and ground state.", "The gap in r²SCAN+rVV10 is typically 20 to 30% too narrow, by our tests."], "caution": "Some of these results are doubtful; see the notes after them.", "values": {"conductivity_W_per_m_K": null}, "structure": {"cell": {"a": 19.565, "b": 4.5, "c": 9.032, "beta": 103.54}, "sites": [["Ba", "4i", 0.1526, 0, 0.0807], ["Ba", "4i", 0.1689, 0, 0.5812], ["Ba", "4i", 0.4999, 0, 0.7749], ["O", "2a", 0, 0, 0], ["Se", "2c", 0, 0, 0.5], ["Se", "4i", 0.3305, 0, 0.1628], ["S", "4i", 0.3362, 0, 0.6701]], "relaxed_in": "r²SCAN+rVV10", "starting_structure": "a calculated one from the Alexandria database"}, "ground_state": {"method": "r²SCAN+rVV10", "program": "our DFT code", "energy_above_hull_meV_per_atom": 81, "magnetic_order": "none"}, "notes_on_the_results": {"notes": ["No conductivity was calculated, since the Boltzmann equation needs every phonon to be real.", "There are imaginary modes at 6 of the 6 wavevectors that were calculated. The lowest calculated mode is 88i cm⁻¹ at Γ. It has 71% of its kinetic energy on O and 28% on Ba, and moves the atoms mostly along b. O moves furthest. So the crystal would distort at 0 K, unless zero-point motion prevents it. Heat can make such a structure stable, which harmonic phonons can't show."]}, "run_times": {"this_property": ["Our DFT code, r²SCAN+rVV10 single point, 106 runs: from 6 s (12 atoms, 80 k-points) to 67 s (24 atoms, 40 k-points) on 16 vCPUs, summing to 44 min.", "Our DFT code, r²SCAN DFPT permittivity and Born charges with their ground state (12 atoms, 36 k-points, further k-points of its own for the field's response): 28 s on 16 vCPUs (AMD EPYC).", "phonopy, phonon spectrum and thermal properties from given force constants (12 atoms): 8 s on 4 vCPUs (Intel Xeon).", "phonopy, phonon density of states from given force constants (12 atoms): 3 s on 4 vCPUs (Intel Xeon).", "Together these used 12 vCPU-hours."]}}